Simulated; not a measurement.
{"formula": "MgTiRhAl", "space_group": "F-43m", "property": "band gap under pressure", "method": {"name": "r²SCAN, from cells of slightly less and more volume with the shape and atoms relaxed, at 0 K", "program": "dft", "known_error": "In our tests of r²SCAN on nine mostly stiff crystals without moments, the gap's dE/d ln V was on average 1.0 eV from the measured one and its dE/dP 7 meV per GPa, though a soft crystal's error per GPa can be many times that."}, "notes": ["The remaining notes are on the crystal's structure and ground state.", "In an intermetallic compound, boride, carbide or silicide of a transition metal, the gap in r²SCAN can be too wide as well as too narrow."], "values": {"gap_slope_with_pressure_meV_per_GPa": 14.7, "gap_slope_with_log_volume_eV": -2.07, "least_direct_gap_slope_with_log_volume_eV": -2.03, "hydrostatic_bulk_modulus_GPa": 140}, "structure": {"cell": {"a": 6.227}, "sites": [["Mg", "4a", 0, 0, 0], ["Ti", "4c", 0.25, 0.25, 0.25], ["Rh", "4b", 0.5, 0.5, 0.5], ["Al", "4d", 0.75, 0.75, 0.75]], "relaxed_in": "r²SCAN", "starting_structure": "a calculated one from the Open Quantum Materials Database"}, "ground_state": {"method": "r²SCAN", "program": "dft", "energy_above_hull_meV_per_atom": 66, "band_gap_eV": 0.87, "magnetic_order": "none"}, "notes_on_the_results": {"notes": ["With 2% less and more volume (steps of 0.02 in ln V), and the shape and atoms relaxed, the pressure changes by +2.93 and −2.69 GPa, which is a bulk modulus of 140 GPa.", "The r²SCAN gap changes by +42 meV when squeezed and by −41 meV when stretched, so dE/d ln V is −2.07 eV and dE/dP is 14.7 meV per GPa.", "The least direct gap changes by +41 meV when squeezed and by −40 meV when stretched, so its dE/d ln V is −2.03 eV and its dE/dP is 14.4 meV per GPa."]}, "run_times": {"this_property": ["r²SCAN relaxation in a fixed cell, 3 runs (4 atoms, 9×9×9 k-mesh, 1 step): 6 to 9 s each on 4 vCPUs (AMD EPYC), summing to 22 s.", "r²SCAN single point with band energies, 3 runs (4 atoms, 7×7×7 k-mesh, bands at 34 k-points): 6 s each on 4 vCPUs (AMD EPYC), summing to 18 s.", "Together these used 2.7 vCPU-minutes."]}}